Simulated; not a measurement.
{"formula": "Pu2Mo3Si4", "space_group": "P2_1/c", "property": "orbital make-up of the electronic states", "method": {"name": "r²SCAN, with Löwdin's projections of the states", "program": "our DFT code", "known_error": "In our tests on 61 crystals, our DFT code and VASP agreed within 0.05 eV on a centre and 1 point on a share nine times in ten, but another choice of orbitals often changes a share by 10 to 60% of itself, and typically moves a centre by 0.1 eV, or by 0.3 for an early metal's d and 0.7 for a metal's p."}, "notes": ["Our DFT code projects the states on free atoms' orbitals, made orthogonal by Löwdin's method, and our own script averages over energy, so counts and shares are approximate.", "A shell's centre is the mean energy of the middle 80% of its filled states, over all its element's atoms, and its marks are the means around their 10% and 90% points. Its count includes its share of the bonds, so a formally empty shell has one too.", "Energies are from the Fermi level, and states are counted down to −12 eV, or −17 for Pu 6d, Mo 4d and Si 3p. A shell may have gaps between its marks, so its centre is a mean and needn't be a level. Weight in a distant band can pull a mark far out, and the centre too.", "In reality the 5f states of Pu are much changed by spin–orbit coupling and by correlation, which are left out, so their figures are only a rough guide.", "Densities of states are of both spins, and are converged to about 5%, except beside narrow peaks and in dips. Those at the Fermi level are averaged over about 0.1 eV, so beside a steep edge they take in its tail.", "The rest of the states lies in shells that aren't named, such as most elements' outer s, or in no orbital, as between the atoms. Most metals' empty p shells aren't projected on, so their neighbours' counts and shares take in part of that weight.", "The d shell of Pu is wide enough to take in part of the neighbours' states, so its weight in the filled states and at the Fermi level can be too high.", "The remaining notes are on the crystal's structure and ground state.", "A partly filled 5f shell has several states in r²SCAN, and a calculation can end in one that is up to 0.1 eV per atom above the lowest, with another gap and another ranking of the magnetic orders. In our tests, r²SCAN's volumes for metals with moments on plutonium ran from 6% too small to 10% too large.", "The ground state's moments on plutonium are the spins alone, without the orbital moments that spin–orbit coupling brings. The real moments on plutonium, and their order, may be quite different, and in many such metals they vanish.", "DFT can miss strong correlation in the 5f bands of plutonium, so the real states at the Fermi level may be quite different.", "r²SCAN can give a metal moments that are too large, or that the real one lacks, and can choose the wrong order."], "values": {"filled_shells": {"Pu 6d": {"electrons_per_atom": 2.8, "centre_eV": -3.44, "lower_mark_eV": -8.5, "upper_mark_eV": -0.9}, "Pu 5f": {"electrons_per_atom": 5.3, "centre_eV": -1.16, "lower_mark_eV": -2.3, "upper_mark_eV": -0.3}, "Mo 4d": {"electrons_per_atom": 5.3, "centre_eV": -2.5, "lower_mark_eV": -5.6, "upper_mark_eV": -0.7}, "Si 3p": {"electrons_per_atom": 2.5, "centre_eV": -3.39, "lower_mark_eV": -6.1, "upper_mark_eV": -1.5}}, "states_at_the_fermi_level_per_eV_per_atom": 0.79, "mean_states_per_eV_per_atom_in_ranges_from_the_fermi_level": {"−1.5 to 0 eV": 1.04, "−0.3 to 0 eV": 0.76, "0 to 0.3 eV": 0.83, "0 to 1.5 eV": 0.82}, "shares_at_the_fermi_level_percent": {"Pu 5f": 54, "Mo 4d": 32, "Pu 6d": 7, "Si 3p": 5, "the rest": 3}, "states_at_the_fermi_level_per_eV_per_atom_of_its_element": {"Pu 6d": 0.23, "Pu 5f": 1.91, "Mo 4d": 0.76, "Si 3p": 0.093}}, "structure": {"cell": {"a": 6.892, "b": 6.907, "c": 6.772, "beta": 109.29}, "sites": [["Pu", "4e", 0.3127, 0.1649, 0.439], ["Mo", "2a", 0, 0, 0], ["Mo", "4e", 0.247, 0.6664, 0.2498], ["Si", "4e", -0.002, 0.1308, 0.6293], ["Si", "4e", 0.4102, 0.5455, 0.6276]], "relaxed_in": "r²SCAN", "starting_structure": "a calculated one from the Materials Project"}, "ground_state": {"method": "r²SCAN", "program": "our DFT code", "energy_above_hull_meV_per_atom": 0, "magnetic_order": "ferromagnetic"}, "notes_on_the_results": {"notes": ["Within 1.5 eV of the Fermi level the density of states, per eV and atom and averaged over about 0.1 eV, is highest (1.54) at the lower end of that range. Within 1.5 eV of the Fermi level it is lowest (0.64) at +1.15 eV."]}, "run_times": {"this_property": ["Our DFT code, r²SCAN single point with density of states (18 atoms, 180 k-points, 1,100-point k-mesh for the density of states, spin-polarised): 4.5 min on 16 vCPUs (AMD EPYC)."]}}